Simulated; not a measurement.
{"film": "amorphous InGaZnO₄ of low density (5.53 g/cm³)", "defect": "one added O", "series": "Added O atoms in amorphous InGaZnO₄ of low density (5.53 g/cm³), from site to site", "method": "Plane-wave PAW DFT in our DFT code, at the one k-point (¼, ¼, ¼) and at the film's own fixed lattice. r²SCAN found the structures, with the middle of a smooth cutoff at 330 eV in the searches and then at 540 eV. HSE06, DD-PBE0 and HISS are single points at those structures, at 510 eV. DD-PBE0 has 1/ε∞ = 0.292 of exact exchange, by the film's calculated ε∞, and HISS is a double range-separated hybrid. An even number of electrons was relaxed without spin, and then tested for a lower magnetic state in r²SCAN, but in the hybrids only at a peroxide's saddles with a narrow gap. \"HSE06, relaxed\" is no single point, but has each structure converged again in HSE06. At each charge DFT relaxed starting structures about the site. Where a first round of those gave a form of the wanted sort, with an even number of electrons, a learned potential proposed more. The lowest form of that sort was taken, which needn't be the lowest in the cell. Where hops were searched, it then settled, step by step, into any lower minimum that it reaches with its charge kept, either over less than 0.2 eV or, if that minimum is no hop away, by a way no higher than its lowest hop. The film wasn't annealed about it. At −2 the added O is an oxide ion like the rest, and is taken to be the one that is left over when all O are matched to the perfect film's sites by the least movement. At 0 two O are bonded, as a peroxide. The first starts lay within about 3.5 Å of the chosen O, and were followed wherever they relaxed to. The charge −1, which has one hole within 4.2 Å of the added O, was searched from their forms. A single hole counts as trapped if two atoms have at least 0.45 of its spin in r²SCAN, by Hirshfeld's moments. r²SCAN tends to spread a hole, and to distort the film too little about it. It may find none where a hybrid would, and the hybrids' single points may bind one too weakly. That, or a missed form, would make the correlation energy U too low. So a hole was also relaxed in HSE06 directly, with the metals pushed back from one O near the defect, and the spin set there. It began from r²SCAN's lowest minimum, or from the form with no hole, and r²SCAN's starts may include its result. In \"HSE06, relaxed\", levels and comparisons between sites take the lower of the two forms, unless that hole went over 4.2 Å away. Where it's over 0.1 eV the lower, those comparisons leave out the other methods' values that involve this charge, as a film's means always do. They leave out those values in every method where HSE06's hole didn't stay at the defect, and r²SCAN's lies over 0.2 eV above one that spread or went elsewhere. A formation energy has the Fermi level at the same method's conduction edge, counts O from ½O₂ at rest, and has Kumagai and Oba's correction for a charge's images. A level (q/q′) is the Fermi level at which those charges' lowest forms tie. Unless they say otherwise, levels are counted from the same method's conduction edge in the perfect cell, with its atoms at rest, so a positive one is in the band. The valence edge is that cell's highest filled level, and a level under it means that the holes would rather be in the band. Two charges' forms may lie at different places, and what is calculated from both then includes the energy of that move. The edges are from a 2×2×2 mesh through Γ. Electrons that spread over more than a quarter of the atoms are the band's, and give no value. Atoms' charges and spins, lengths and harmonic wavenumbers are r²SCAN's, the last with all but the defect's own atoms held. A free energy adds the ideal gases, those atoms' modes and an O₂'s spin states, less the chosen O's three modes for each O of the film that those atoms include or replace, and no other change in the film's vibrations or edges. To see whether the glass itself had relaxed, each of r²SCAN's forms was undone and relaxed, which can miss a gain. A form one hop away wasn't, and may include one. It's the end of a hop that was recorded, and others may end lower. In, Ga and Zn count as bonded to O, F or N within 2.65, 2.35 and 2.5 Å, and to Cl within 0.35 more. Two anions are bonded within 2.1 Å, or 2.3 with Cl. A metal's count of O leaves out an added O₂. Its bond to O is broken or made if it passes that length by 0.15 Å on both sides. Coordinates are in Å from the middle of the defect's anions, or from the O that has most of a lone hole, as are a form's distances to the chosen site and to other forms. The film's change leaves out any atom that is added or taken out, with its bonds.", "film's_making": "The film is modelled by 8 cubic, periodic and stoichiometric cells of 168 atoms, with no surface and no hydrogen of their own. A learned potential cooled each from a melt, at 10 K/ps from 1,900 to 700 K, in a swollen box that it then released, which left it less dense, with wider voids. r²SCAN relaxed the cells to zero pressure, though a cube keeps a shear stress of about 1 GPa, and aged them: it put a vacancy (neutral, and +2) or a proton at each O, or a hydride beside each metal atom, relaxed, undid that and relaxed again, and kept any form that was over 0.04 eV lower with no O–O or metal–metal bond. A wider search can still find lower ones. A sputtered or ALD film isn't made so, and its structure may differ.", "known_errors": "At 30 sites of ten such defects in three compositions, r²SCAN's search was repeated with up to twice the starts and other random shakes. Of their 55 forms, 51 kept their energy within 0.05 eV. The other four differed by 0.3 to 0.5 eV (20 to 35% of r²SCAN's mean gap), two each way, so a search can miss a lower form. In cells four times as large, relaxed again in r²SCAN at the lower cutoff and with no new search, 55 formation energies moved by 0.13 eV, and 39 levels by 0.12 (root mean squares; both about 9% of that gap). Those of charged added O, of two holes and of two trapped electrons moved by up to 0.5. At the same structures, 16 r²SCAN levels differed in VASP by 0.04 eV, and 47 formation energies by 0.08 (root mean squares; 3 and 6% of that gap). From each method's conduction edge, 27 two-electron levels of added O, and of N, F or Cl in an O's place, lay on average 0.60 eV higher in r²SCAN than in the RPA with G₀W₀'s edge, and 0.42 higher in HSE06 (20 and 14% of G₀W₀'s gap). DD-PBE0's and HISS's differed from the RPA's by 2 and 4% of it (root mean squares).", "lab_check": "No energy or level of this defect in an amorphous film was compared with a measurement, so those and their trends with composition are unchecked. We found no sound measured energy of a peroxide of In, Ga or Zn. In crystals, the enthalpies of making Li₂O₂, SrO₂ and BaO₂ from their metals' oxides and O₂ were compared with measured ones, at 298 K and with r²SCAN's harmonic modes. HSE06's were too high by 0.29 eV for each added O (a root mean square; 49% of their size), which misses our bar of 0.2 eV, DD-PBE0's by 49%, HISS's by 41% and r²SCAN's by 27%. HSE06's changes between metals were off by 17% of the measured changes, within our bar of 50%. HSE06's gap of amorphous InGaZnO₄ is 21% under measured ones, and DD-PBE0's and HISS's are 8 to 9% over.", "cell": {"atoms": "In24 Ga24 Zn24 O96", "side_Å": 13.27, "film's_density_g/cm³": 5.53}, "site": "cell 6, site 156, an O that was chosen at random, apart from its cell's others", "cell's_gap_eV": {"r²SCAN": 1.4, "HSE06": 2.57, "DD-PBE0": 3.68, "HISS": 3.44, "HSE06, relaxed": 2.65}, "calculated_static_permittivity_in_the_correction": 11.0, "charges": [{"charge": "0", "starting_structures": "42", "it_is": "a peroxide ion", "bonds": ["O–O at 1.469 Å"], "its_anions": [{"atom": "O", "its_metals_(and_how_many_O_each_has)": "Zn at 1.96 Å (4 O), In at 2.13 Å (6 O)", "Bader_charge_e": -0.67}, {"atom": "O", "its_metals_(and_how_many_O_each_has)": "In at 2.18 Å (6 O), In at 2.24 Å (5 O), In at 2.33 Å (5 O)", "Bader_charge_e": -0.75}], "from_the_chosen_site_Å": 0.1, "film's_change": {"furthest_move": "O by 0.64 Å", "move_over_0.5_Å": "1 O", "bonds_broken": "1 Zn–O", "bonds_made": "1 In–O"}, "atoms_within_3.5_Å_xyz": "O 0.27 -0.08 -0.68; O -0.27 0.08 0.68; Zn 1.28 -1.76 -0.59; In 0.86 1.94 -1.01; In -0.68 -1.72 1.84; In -2.34 0.95 0.76; O -1.25 2.36 -0.44; O -0.55 -2.72 -0.07; O 1.68 2.06 0.98; In 0.42 1.35 2.51; O 1.57 -2.26 1.28; O -2.62 -1.02 1.43; O 0.10 -0.51 3.34; O 2.86 1.01 -1.50; O -1.49 2.26 2.20", "its_own_atoms'_wavenumbers_cm⁻¹": [911, 564, 452, 347, 290, 207], "formation_energy_eV": {"r²SCAN": 0.41, "HSE06": 0.53, "DD-PBE0": 0.49, "HISS": 0.37, "HSE06, relaxed": 0.52}, "to_add_for_a_free_energy_eV": {"against": "0.2 bar of O₂"}}, {"charge": "−1", "starting_structures": "17, of which 3 spread the hole over many atoms and 5 trapped their charge on other atoms", "its_anions": [{"atom": "O", "its_metals_(and_how_many_O_each_has)": "Ga at 1.86 Å (4 O), In at 2.19 Å (6 O), In at 2.27 Å (5 O)", "Bader_charge_e": -1.17, "spin": 0.24}], "atoms_with_at_least_0.1_of_the_hole's_spin": [{"atom": "O", "its_metals_(and_how_many_O_each_has)": "Zn at 2.02 Å (4 O), In at 2.12 Å (5 O), Zn at 2.19 Å (4 O)", "Bader_charge_e": -0.93, "spin": 0.6, "is_the_defect's_own_atom": false}, {"atom": "O", "its_metals_(and_how_many_O_each_has)": "Ga at 1.86 Å (4 O), In at 2.19 Å (6 O), In at 2.27 Å (5 O)", "Bader_charge_e": -1.17, "spin": 0.24, "from_the_first_Å": 2.25, "is_the_defect's_own_atom": true}], "from_the_chosen_site_Å": 6.89, "film's_change": {"furthest_move": "In by 1.28 Å", "move_over_0.5_Å": "2 In, 6 O and 1 Zn", "bonds_broken": "4 In–O, 1 Ga–O and 1 Zn–O", "bonds_made": "1 In–O and 3 Zn–O"}, "atoms_within_3.5_Å_xyz": "O 0.00 0.00 0.00; Ga -1.42 0.81 0.88; In -1.12 -0.24 -1.86; O 2.17 -0.19 0.58; In 1.64 1.35 -0.78; Zn 1.59 -1.90 -0.66; O 0.31 1.32 -2.32; O -2.65 0.56 -0.50; O 0.52 -1.72 -2.28; O -1.03 2.63 0.80; O -2.02 -0.26 2.26; O 0.75 -2.99 0.63; Zn 1.41 -2.22 2.28; Zn 2.48 0.73 2.35", "formation_energy_eV": {"r²SCAN": -0.11, "HSE06": 0.06, "DD-PBE0": -0.43, "HISS": -0.45, "HSE06, relaxed": 0.0}, "of_which_the_images'_correction_in_r²SCAN_eV": 0.08, "the_hole_as_it_relaxed_in_HSE06_directly,_with_that_method's_lengths_and_spins": {"its_anions": [{"atom": "O", "its_metals_(and_how_many_O_each_has)": "Ga at 1.85 Å (4 O), In at 2.18 Å (6 O), In at 2.27 Å (5 O)", "spin": 0.22}], "atoms_with_at_least_0.1_of_the_hole's_spin": [{"atom": "O", "its_metals_(and_how_many_O_each_has)": "Zn at 2.06 Å (4 O), In at 2.12 Å (5 O), Zn at 2.20 Å (4 O)", "spin": 0.69, "is_the_defect's_own_atom": false}, {"atom": "O", "its_metals_(and_how_many_O_each_has)": "Ga at 1.85 Å (4 O), In at 2.18 Å (6 O), In at 2.27 Å (5 O)", "spin": 0.22, "from_the_first_Å": 2.21, "is_the_defect's_own_atom": true}], "from_the_chosen_site_Å": 6.88, "from_the_other_charges'_forms_Å": {"0": 6.9, "−2": 0.1}, "film's_change": {"furthest_move": "In by 1.14 Å", "move_over_0.5_Å": "2 In, 6 O and 1 Zn", "bonds_broken": "4 In–O, 1 Ga–O and 1 Zn–O", "bonds_made": "1 In–O and 3 Zn–O"}, "formation_energy_eV": {"HSE06, relaxed": 0.0}}}, {"charge": "−2", "starting_structures": "39", "it_is": "an oxide ion", "its_anions": [{"atom": "O", "its_metals_(and_how_many_O_each_has)": "Ga at 1.84 Å (4 O), In at 2.16 Å (6 O), In at 2.27 Å (5 O), Zn at 2.32 Å (5 O)", "Bader_charge_e": -1.31}], "from_the_chosen_site_Å": 6.9, "film's_change": {"furthest_move": "O by 1.25 Å", "move_over_0.5_Å": "9 O, 2 In and 1 Zn", "bonds_broken": "4 In–O, 1 Ga–O and 1 Zn–O", "bonds_made": "1 In–O, 1 Ga–O and 3 Zn–O"}, "atoms_within_3.5_Å_xyz": "O 0.00 0.00 0.00; Ga -1.41 0.81 0.86; In -1.14 -0.20 -1.83; In 1.62 1.38 -0.76; Zn 1.53 -1.68 -0.50; O 2.64 -0.03 0.38; O 0.28 1.37 -2.29; O -2.70 0.62 -0.48; O 0.50 -1.69 -2.23; O -1.04 2.64 0.79; O -2.03 -0.23 2.27; O 0.71 -2.93 0.68; Zn 2.54 0.73 2.23", "its_own_atoms'_wavenumbers_cm⁻¹": [597, 426, 334], "formation_energy_eV": {"r²SCAN": -1.1, "HSE06": -1.29, "DD-PBE0": -2.25, "HISS": -2.19, "HSE06, relaxed": -1.39}, "of_which_the_images'_correction_in_r²SCAN_eV": 0.43, "to_add_for_a_free_energy_eV": {"against": "0.2 bar of O₂"}}], "between_the_charges'_forms_in_r²SCAN_Å": {"0 and −1": 6.9, "0 and −2": 6.9, "−1 and −2": 0.0}, "levels_from_the_conduction_edge_eV": {"(0/−2)": {"r²SCAN": -0.75, "HSE06": -0.91, "DD-PBE0": -1.37, "HISS": -1.28, "HSE06, relaxed": -0.95}, "(0/−1)": {"r²SCAN": -0.52, "HSE06": -0.46, "DD-PBE0": -0.92, "HISS": -0.82, "HSE06, relaxed": -0.51}, "(−1/−2)": {"r²SCAN": -0.99, "HSE06": -1.35, "DD-PBE0": -1.82, "HISS": -1.73, "HSE06, relaxed": -1.39}}, "those_levels_over_the_valence_edge_eV": {"(0/−2)": {"r²SCAN": 0.65, "HSE06": 1.66, "DD-PBE0": 2.31, "HISS": 2.17, "HSE06, relaxed": 1.7}, "(0/−1)": {"r²SCAN": 0.88, "HSE06": 2.1, "DD-PBE0": 2.76, "HISS": 2.62, "HSE06, relaxed": 2.14}, "(−1/−2)": {"r²SCAN": 0.41, "HSE06": 1.21, "DD-PBE0": 1.86, "HISS": 1.71, "HSE06, relaxed": 1.26}}, "correlation_energy_U,_the_second_electron's_level_less_the_first's_eV": {"r²SCAN": -0.47, "HSE06": -0.89, "DD-PBE0": -0.9, "HISS": -0.91, "HSE06, relaxed": -0.88}, "stablest_of_these_charges_at_the_conduction_edge,_before_any_hop": {"r²SCAN": "−2", "HSE06": "−2", "DD-PBE0": "−2", "HISS": "−2", "HSE06, relaxed": "−2"}, "those_methods_agree_on_it": true, "notes": ["At charge −2, this is the form into which it settled while its hops were searched, 0.19 eV under the first search's lowest in r²SCAN.", "At charge −1, the film doesn't go back once the defect is undone, but in r²SCAN stays 0.10 eV over where it began.", "At charge −2, the film doesn't go back once the defect is undone, but in r²SCAN stays 0.16 eV over where it began."], "note_on_the_runs": "A run of rough relaxations has up to four, with the time of all and the steps of the longest.", "run_times": ["rough r²SCAN relaxations of a search, in our DFT code, 49 runs (168 to 169 atoms): 187 to 2,469 s each on 4 vCPUs (AMD EPYC, AMD EPYC 9755, Intel Xeon).", "relaxations with a learned potential, and not DFT, 2 runs (169 atoms): 7 to 8 s each on one shared H100.", "r²SCAN relaxation and single point, in our DFT code, 11 runs (168 to 169 atoms): 184 to 1,354 s each on 8 vCPUs (AMD EPYC, AMD EPYC 9755, Intel Xeon).", "single points in HSE06, DD-PBE0, HISS, with the search for lower states, in our DFT code, 6 runs (169 atoms): 41 to 158 s each on one H100.", "HSE06 relaxation and single point, in our DFT code, 8 runs (169 atoms): 24 to 91 s each on one H100.", "r²SCAN force constants by finite differences, in our DFT code, 4 runs (168 to 169 atoms): 212 to 360 s each on 8 vCPUs (AMD EPYC, AMD EPYC 9755).", "the molecule O₂ in each method, in our DFT code (2 atoms): 229 s on 8 vCPUs (AMD EPYC).", "rough r²SCAN relaxations of a search, in our DFT code (168 atoms): 55 s on 8 vCPUs (AMD EPYC).", "single points in HSE06, DD-PBE0, HISS, with the search for lower states, in our DFT code (168 atoms): 51 s on one H200.", "HSE06 relaxation and single point, in our DFT code (168 atoms): 20 s on one H200.", "single points in r²SCAN, HSE06, DD-PBE0, HISS, with the search for lower states, in our DFT code (168 atoms): 166 s on one H200.", "single points in HSE06, with the search for lower states, in our DFT code (168 atoms): 36 s on one H200."]}